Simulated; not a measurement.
{"formula": "BaZrO3", "space_group": "R-3c", "property": "point defect", "of": {"defect": "Cl on O's site"}, "method": {"name": "HSE06 supercell at one k-point, with the atoms held where r²SCAN left them after a search in PBEsol, and corrected for its size", "program": "VASP 6.6.1, with our DFT code for the band gap and the permittivities, and pydefect 0.10.1 for the correction"}, "notes": ["Charges from +1 to −1 were calculated, in a supercell of 60 atoms whose images lie 10.3 Å apart. There, at one mean-value k-point, away from Γ, VASP relaxed nine defect structures with PBEsol, and then, with r²SCAN, the best at each charge that the defect held. A relaxation stops, often at its first step in the second functional, once it is predicted to gain under 4 meV more in the first or 8 meV in the second, and that gain is counted. One that runs out of steps may have up to 50 meV left. The size correction (after Kumagai and Oba) uses a static permittivity of 53 to 54 by axis.", "Only the nearest neighbours are listed, so longer bonds may be left out.", "The remaining notes are on the crystal's structure and ground state.", "The gap in r²SCAN is typically 20 to 30% too narrow, by our tests."], "caution": "Some of these results are doubtful; see the notes after them.", "structure": {"cell": {"a": 5.947, "c": 14.564}, "sites": [["Ba", "6a", 0, 0, 0.25], ["Zr", "6b", 0, 0, 0], ["O", "18e", 0.4921, 0, 0.25]], "relaxed_in": "r²SCAN", "starting_structure": "a calculated one from the Open Quantum Materials Database"}, "values": {"host_band_gap_eV": 4.7, "stable_charges": [1, 0], "further_charges_may_be_stable": true, "transition_levels": [{"charges": "+1/0", "above_valence_band_eV": 4.7, "below_conduction_band_eV": 0.0, "kind": "shallow donor"}]}, "ground_state": {"method": "r²SCAN", "program": "our DFT code", "energy_above_hull_meV_per_atom": 0, "magnetic_order": "none"}, "notes_on_the_results": {"notes": ["VASP then ran HSE06 on two of the defect's structures and on the perfect cell, with the atoms held. Those are the states that were stable in r²SCAN or might become so, and the hybrid hasn't tested any other charge. The valence-band top is the perfect cell's highest level, moved by r²SCAN's step from its k-point to the true top, and the gap of 4.7 eV is HSE06's by our DFT code.", "As the Fermi level rises through the gap, the defect's charge goes from +1 to 0. (+1/0) is shallow: no deeper state of its electron was found, and a hydrogen-like model with a calculated band mass of 0.67 free-electron masses binds it by under 0.01 eV. No negative state was found to be stable in the gap.", "Counting from the valence-band top, the study from r²SCAN's energies, in the same gap, has (+1/0) shallow, under 0.01 eV from the conduction-band bottom by a hydrogen-like model.", "At a charge of +1, it has 2 Zr at 2.44 Å and 4 Ba at 2.96 to 3.26 Å, where O had 2 Zr at 2.10 Å and 4 Ba at 2.93 to 3.02 Å.", "In HSE06 some of the charge is in a band at a charge of 0, so that state is left out.", "At a charge of −1 the extra electrons spread widely from each of the search's usual starting structures that settled in PBEsol, whose conduction band lies too low. So three distorted starting structures were relaxed again at a k-point where that band lies 0.17 eV higher. None gave a settled structure with those electrons localised in the gap. A DX centre isn't ruled out.", "These further numbers aren't settled. A state at a charge of 0 isn't counted, since some of the charge is in a band. If it is counted, then by HSE06's own states, at +1 and 0, (+1/0) lies 0.15 eV inside the conduction band. The energy of so spread an electron depends on the cell. At its one k-point, the perfect crystal's lowest empty level lies 0.45 eV above the conduction-band bottom, and the electron gains up to 0.15 eV by exchange with itself.", "A shallow level's depth isn't the hybrid's own, since the model takes its mass and permittivity from the study in r²SCAN. HSE06 often makes so wide a gap too narrow, by a few tenths of an eV or, in the widest, by over 2 eV, so levels may lie further from one edge or both than is given, and one just inside the true gap may be missed.", "The remaining notes are on the crystal's structure and ground state.", "The crystal's structure is within 0.1 Å of space group Pm-3m."], "on_the_method": {"known_error": "Twenty donors' levels were 0.13 eV from measured ones on average, but the eight deeper than 0.1 eV were 0.3 off and the worst 1.2."}}, "run_times": {"this_property": ["Our DFT code, r²SCAN single point, 2 runs (10 atoms): 6 s (4×4×4 k-mesh) and 10 s (7×7×7 k-mesh) on 4 vCPUs (AMD EPYC).", "Our DFT code, HSE06 single point (10 atoms, 50 k-points): 11 s on 16 vCPUs (AMD EPYC).", "Our DFT code, r²SCAN single point with band energies (10 atoms, 5×5×5 k-mesh, bands at 4 k-points): 7 s on 4 vCPUs (AMD EPYC).", "Our DFT code, r²SCAN DFPT Γ-point phonons, permittivity and Born charges with their ground state (10 atoms, 4×4×4 k-mesh, further k-points of its own for the field's response): 14 s on 16 vCPUs (AMD EPYC).", "pydefect, finite-size charge corrections, 10 runs: 2 to 3 s each on 4 vCPUs (AMD EPYC), summing to 22 s.", "Its runs, timed or not, include those on the perfect crystal, and the semilocal search for the defect's structures."]}}